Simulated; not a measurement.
{"material": "amorphous Hf₉₀Al₁₀ oxide", "family": "amorphous high-κ oxides", "design": {"base": "Hf", "second": "Al", "second_percent": 10, "third": null, "third_percent": 0, "fourth": null, "fourth_percent": 0, "nitrogen": 0}, "nominal_atomic_percent": {"Al": 3.39, "Hf": 30.51, "O": 66.1}, "method": "One cell of this glass, which learned potentials quenched from the melt and DFT then relaxed. One cell's values scatter about the glass's. Springs kept the hot anions from pairing. So fast a quench leaves more disorder than a real glass has, and the composition may really crystallise or unmix. VASP then calculated the cells in r²SCAN+rVV10 at one k-point, without spin. A cell counts as relaxed if no force is over 0.15 eV/Å. A learned potential proposes how the ions follow a strain or a field, and directions in which it slides are pinned. That can leave one cell's modulus a fifth too high. The moduli are Voigt's averages, an upper bound. Neighbours are counted within 1.32 times the cation's usual distance to its three nearest anions, and their means are over the cations. The mean bond length averages each kind of bond's median. The formation energy is from the elements' crystals and molecules, whose runs had their own cutoff and k-meshes, with no correction. The electrons' responses are plain r²SCAN's. The spectrum is of independent electrons on a finer mesh, with the empty bands raised by HSE06's shift. Tauc's line is fitted where α is 30,000 to 200,000 per cm, and no gap is given where it ends well below the cells' lowest transitions. The index is at 633 nm, from ε∞ in a finite field, with that spectrum's dispersion.", "check_against_measurements": {"summary": "Against measurements on dense films and bulk glasses of oxides and oxynitrides, this method's mean error, and its root-mean-square error in a change, were: density 1% low and 5% (45 cases); Young's modulus 18% low and 21% (29 cases); index 1% high and 3% (34 cases); dielectric constant κ 3% low and 37% (76 cases); Tauc gap 13% low and 23% (31 cases, and 1 with no value). Over amorphous materials of all sorts, they were 1% high and 2% for 50 bond lengths, and 1% high and 13% for 53 coordination numbers. No formation energy or thermal conductivity was compared.", "properties": {"density": {"bar": "met", "least_change_taken_as_resolved": "12%"}, "Young's modulus": {"bar": "missed, with an error in a change of 21% (23% among films), against a bar of 11% and 64% for predicting no change", "least_change_taken_as_resolved": "26%"}, "refractive index": {"bar": "missed, with an error in a change of 4.1% among films, against a bar of 3.5% and 19% for predicting no change", "least_change_taken_as_resolved": "7%"}, "dielectric constant κ": {"bar": "missed, with an error in a change of 37% (45% among films), against a bar of 15% and 90% for predicting no change", "least_change_taken_as_resolved": "57%"}, "Tauc gap": {"bar": "missed, with an error in a change of 23%, against a bar of 9% and 39% for predicting no change", "least_change_taken_as_resolved": "26%"}, "mean bond length": {"bar": "missed, with an error in a change of 2.7% among films, against a bar of 2% and 22% for predicting no change", "least_change_taken_as_resolved": "4%"}, "mean coordination number": {"bar": "missed, with an error in a change of 13% (15% among films), against a bar of 10% and 69% for predicting no change", "least_change_taken_as_resolved": "17%"}}}, "atoms_in_the_cell": {"Al": 2, "Hf": 31, "O": 65}, "density_g_per_cm3": 9.048, "youngs_modulus_gpa": 148.485, "mean_coordination": 6.303, "mean_bond_length_angstrom": 2.091, "formation_energy_ev_per_atom": -3.697, "static_dielectric_constant": 18.14, "refractive_index": 2.061, "tauc_gap_ev": 5.473, "bulk_modulus_gpa": 139.766, "shear_modulus_gpa": 56.12, "electronic_dielectric_constant": 4.129, "hse06_gap_between_levels_at_gamma_ev": 5.313, "failures": [], "structure_from_the_learned_potential": {"cubic_cell_side_angstrom": 10.709, "positions_angstrom": {"Al": [[7.924, 1.433, 9.059], [7.323, 9.949, 4.94]], "Hf": [[4.883, 7.881, 6.837], [10.035, 0.274, 6.77], [3.123, 6.297, 2.36], [2.505, 0.084, 0.917], [7.622, 6.943, 4.915], [8.591, 1.257, 1.286], [10.565, 6.352, 3.719], [7.63, 4.673, 8.226], [7.219, 9.147, 8.282], [1.942, 9.297, 7.026], [2.563, 7.284, 9.795], [2.289, 1.919, 6.174], [5.183, 5.007, 5.187], [3.37, 3.153, 3.638], [3.966, 4.118, 7.91], [3.633, 9.714, 3.894], [5.555, 9.613, 0.689], [5.819, 3.398, 0.613], [8.176, 4.464, 2.642], [0.103, 3.561, 8.2], [10.246, 9.444, 10.072], [0.025, 10.237, 3.645], [0.252, 3.203, 2.756], [4.555, 0.687, 8.556], [8.518, 8.363, 2.003], [10.539, 5.936, 0.003], [2.622, 3.769, 0.104], [6.2, 2.102, 6.253], [9.965, 6.848, 7.438], [5.727, 1.219, 3.222], [5.765, 6.446, 10.6]], "O": [[8.749, 2.933, 8.237], [0.565, 8.042, 6.58], [1.494, 2.61, 4.29], [9.033, 8.426, 8.644], [10.113, 1.297, 2.916], [3.411, 8.789, 5.675], [0.223, 2.034, 6.795], [9.367, 3.129, 1.438], [7.078, 5.008, 4.357], [6.793, 7.958, 0.895], [6.333, 1.698, 8.235], [5.293, 9.88, 7.528], [4.217, 2.87, 9.787], [3.615, 1.163, 4.354], [4.262, 5.027, 3.428], [3.353, 3.861, 5.674], [10.344, 5.315, 1.885], [1.867, 10.251, 2.789], [0.079, 5.066, 7.083], [8.46, 6.521, 2.958], [3.079, 5.374, 9.263], [6.942, 0.03, 1.87], [5.559, 10.1, 4.305], [6.021, 4.751, 9.405], [1.775, 6.216, 3.777], [5.414, 2.896, 4.51], [6.05, 7.511, 8.757], [6.613, 10.279, 9.845], [7.906, 6.177, 6.999], [3.803, 8.049, 2.832], [7.201, 1.051, 4.885], [4.407, 5.876, 6.989], [7.068, 2.647, 2.369], [10.394, 8.307, 3.148], [2.137, 3.963, 2.108], [9.234, 10.197, 5.101], [4.515, 2.511, 1.953], [9.82, 4.244, 3.987], [1.482, 9.347, 10.648], [1.801, 6.372, 0.761], [0.638, 7.151, 9.168], [7.258, 2.205, 10.563], [7.622, 8.676, 3.762], [6.94, 5.079, 1.093], [4.318, 2.077, 6.977], [2.143, 3.197, 7.898], [2.738, 0.412, 7.601], [1.129, 10.625, 5.476], [7.096, 8.684, 6.266], [4.337, 5.098, 0.783], [0.335, 10.12, 8.24], [3.218, 8.171, 8.132], [9.622, 7.702, 0.406], [9.267, 0.656, 10.087], [9.569, 6.808, 5.368], [8.253, 0.226, 7.664], [5.552, 7.004, 5.104], [0.752, 4.134, 10.072], [6.215, 4.01, 6.799], [4.278, 7.817, 0.174], [4.007, 10.525, 10.284], [9.567, 10.046, 1.452], [9.197, 5.442, 9.248], [4.341, 10.598, 2.042], [1.886, 1.863, 0.513]]}}, "structure_relaxed_by_dft": {"cubic_cell_side_angstrom": 10.674, "positions_angstrom": {"Al": [[7.933, 1.464, 9.013], [7.304, 9.918, 4.906]], "Hf": [[4.868, 7.829, 6.813], [10.048, 10.662, 6.796], [3.15, 6.27, 2.326], [2.492, 0.102, 0.941], [7.645, 6.92, 4.903], [8.545, 1.267, 1.29], [10.553, 6.323, 3.675], [7.595, 4.66, 8.201], [7.174, 9.155, 8.262], [1.957, 9.272, 7.037], [2.516, 7.313, 9.809], [2.281, 1.838, 6.107], [5.184, 4.994, 5.161], [3.363, 3.149, 3.619], [3.962, 4.094, 7.875], [3.596, 9.664, 3.906], [5.498, 9.566, 0.696], [5.782, 3.383, 0.603], [8.143, 4.437, 2.631], [0.147, 3.449, 8.106], [10.258, 9.42, 10.096], [0.017, 10.225, 3.61], [0.273, 3.193, 2.685], [4.592, 0.683, 8.553], [8.492, 8.327, 1.994], [10.474, 5.888, 10.638], [2.588, 3.829, 0.088], [6.185, 2.091, 6.206], [9.854, 6.893, 7.444], [5.696, 1.2, 3.203], [5.766, 6.417, 10.543]], "O": [[8.749, 2.968, 8.262], [0.147, 8.531, 6.648], [1.487, 2.594, 4.25], [8.994, 8.474, 8.694], [10.078, 1.322, 2.864], [3.36, 8.672, 5.651], [0.212, 1.837, 6.797], [9.321, 3.144, 1.391], [7.088, 4.987, 4.355], [6.792, 7.944, 0.849], [6.341, 1.716, 8.193], [5.278, 9.832, 7.467], [4.169, 2.84, 9.759], [3.609, 1.156, 4.335], [4.277, 5.021, 3.395], [3.365, 3.843, 5.633], [10.345, 5.29, 1.851], [1.865, 10.197, 2.785], [0.036, 5.097, 7.183], [8.461, 6.491, 2.947], [3.047, 5.348, 9.21], [6.895, 0.02, 1.837], [5.525, 10.056, 4.317], [5.965, 4.707, 9.355], [1.803, 6.244, 3.752], [5.401, 2.89, 4.474], [6.034, 7.483, 8.714], [6.463, 10.294, 9.776], [7.887, 6.19, 6.973], [3.846, 8.025, 2.811], [7.171, 1.048, 4.819], [4.396, 5.842, 6.953], [7.044, 2.632, 2.348], [10.365, 8.283, 3.152], [2.157, 3.996, 2.106], [9.196, 10.208, 5.022], [4.494, 2.485, 1.939], [9.8, 4.228, 3.939], [1.542, 9.192, 0.055], [1.823, 6.208, 0.703], [0.61, 7.15, 9.104], [7.226, 2.208, 10.514], [7.583, 8.638, 3.74], [6.916, 5.065, 1.078], [4.314, 2.046, 6.952], [2.144, 3.143, 7.808], [2.79, 0.346, 7.535], [1.223, 10.57, 5.418], [7.165, 8.674, 6.256], [4.331, 5.071, 0.763], [0.498, 10.179, 8.442], [3.185, 8.08, 8.097], [9.659, 7.672, 0.457], [9.189, 0.627, 10.079], [9.618, 6.772, 5.367], [8.253, 0.245, 7.636], [5.586, 6.99, 5.101], [0.688, 4.077, 9.982], [6.209, 4.001, 6.762], [4.262, 7.768, 0.181], [3.948, 10.478, 10.248], [9.547, 10.026, 1.494], [8.993, 5.599, 9.283], [4.305, 10.559, 2.045], [1.825, 1.89, 0.605]]}}, "run_times": ["melt and quench on the learned potential PET-MAD-S 1.6, 4 runs (98 to 103 atoms): 4,398 to 9,677 s each on 4 vCPUs (AMD EPYC, Intel Xeon).", "r²SCAN+rVV10 relaxation in VASP, 6 runs (98 to 103 atoms): 314 to 694 s each on 16 vCPUs (AMD EPYC, Intel Xeon).", "r²SCAN response to a field in VASP, 4 runs (98 to 100 atoms): 791 to 1,799 s each on 16 vCPUs (AMD EPYC, Intel Xeon).", "r²SCAN+rVV10 force constants in VASP, 4 runs (98 to 100 atoms): 533 to 1,133 s each on 16 vCPUs (AMD EPYC, Intel Xeon).", "r²SCAN+rVV10 elastic constants in VASP, 6 runs (98 to 103 atoms): 902 to 1,837 s each on 16 vCPUs (AMD EPYC).", "HSE06 levels in VASP, 4 runs (98 to 100 atoms): 159 to 302 s each on 16 vCPUs (AMD EPYC, Intel Xeon).", "r²SCAN optical spectrum in VASP, 4 runs (98 to 100 atoms): 512 to 559 s each on 16 vCPUs (AMD EPYC, Intel Xeon).", "melt and quench on the learned potential PET-MAD-S 1.6 (with VASP's single points, to correct its pressure), 2 runs (98 to 100 atoms): 6,130 to 6,383 s each on 4 vCPUs (AMD EPYC)."]}